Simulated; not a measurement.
{"formula": "Zr6Rh5Au", "space_group": "Immm", "property": "relaxed structure and formation energy", "method": {"name": "r²SCAN", "program": "dft", "known_error": "On alloys and other crystals with few anions or none in our tests, it missed measured formation enthalpies by 0.05 eV per atom and volumes by 1.5% on average. Its competing phases and elements may have used any of our builds. Put on one zero, their energies agreed within 0.13 meV per atom in nine of ten, but about one magnetic run in fifty ended in another state."}, "notes": ["The values with spin–orbit coupling rest on a further run, with no atom moved. All the others leave it out.", "The hull is built from a list of measured and predicted phases of these elements, in the same method. Most of those were relaxed by a learned potential and then loosely by DFT, which in a few left the potential's cell as it was.", "In our tests the cohesive energies of 22 transition metals missed by 0.4 eV per atom on average, and a compound carries its elements' errors in proportion.", "The states at the Fermi level are averaged over about 0.1 eV.", "A label such as Zr1 counts that element's sites, in the structure's order.", "The formation energy is relative to ω-Zr (lower in r²SCAN than its usual form), fcc Rh and fcc Au.", "Our list of phases has no other structure of this formula, so none was compared."], "values": {"formation_energy_eV_per_atom": -0.727, "energy_above_hull_meV_per_atom": 101, "cohesive_energy_eV_per_atom": 6.12, "band_gap_eV": 0.0, "states_at_fermi_level_per_eV_per_atom": 0.91, "unenhanced_sommerfeld_coefficient_mJ_per_K2_per_mol_of_atoms": 2.14, "density_g_per_cm3": 9.61, "volume_Å3_per_atom": 18.12, "magnetic_order": "none", "formation_energy_with_spin_orbit_eV_per_atom": -0.733, "band_gap_with_spin_orbit_eV": 0.0, "states_at_fermi_level_with_spin_orbit_per_eV_per_atom": 0.9, "dimensions_of_bonding": 3, "is_polar": false, "nearest_neighbours_Å": {"Zr–Rh": 2.72, "Zr–Au": 2.88}, "neighbours": {"Zr1": "6 Rh (2 at 2.79, 2 at 2.83 and 2 at 3.04 Å), 2 Au at 2.88 Å and 6 Zr (1 at 3.29, 4 at 3.30 and 1 at 3.44 Å)", "Zr2": "7 Rh at 2.72 to 2.92 Å, 1 Au at 2.90 Å and 6 Zr at 3.24 to 3.37 Å", "Rh1": "8 Zr (4 at 2.83 and 4 at 2.90 Å), 4 Rh at 3.23 Å and 2 Au at 3.36 Å", "Rh2": "8 Zr (2 at 2.79, 4 at 2.85 and 2 at 2.92 Å) and 4 Rh (2 at 3.22 and 2 at 3.23 Å)", "Rh3": "8 Zr (2 at 2.72, 4 at 2.86 and 2 at 3.04 Å), 4 Rh (2 at 3.22 and 2 at 3.37 Å) and 2 Au at 3.40 Å", "Au": "8 Zr (4 at 2.88 and 4 at 2.90 Å) and 6 Rh (2 at 3.36 and 4 at 3.40 Å)"}, "lowest_mixture_of_other_formulas": [{"formula": "Zr4Rh3Au", "space_group": "Imm2", "share_of_atoms": 0.667, "formation_energy_eV_per_atom": -0.806, "structure_is_by_analogy": true}, {"formula": "ZrRh", "space_group": "Pnma", "share_of_atoms": 0.333, "formation_energy_eV_per_atom": -0.871, "structure_is_from": "the Materials Project"}], "energy_above_that_mixture_meV_per_atom": 101}, "structure": {"cell": {"a": 4.61, "b": 6.728, "c": 14.023}, "sites": [["Zr", "4g", 0, 0.2444, 0], ["Zr", "8l", 0, 0.2506, 0.3314], ["Rh", "2b", 0, 0.5, 0.5], ["Rh", "4i", 0, 0, 0.161], ["Rh", "4j", 0.5, 0, 0.3215], ["Au", "2c", 0.5, 0.5, 0]], "relaxed_in": "r²SCAN", "before_relaxation": {"source": "a calculated one from the Alexandria database", "space_group": "Immm", "cell": {"a": 4.715, "b": 6.616, "c": 14.142}, "sites": [["Zr", "4g", 0, 0.2428, 0], ["Zr", "8l", 0, 0.2529, 0.3305], ["Rh", "2b", 0, 0.5, 0.5], ["Rh", "4i", 0, 0, 0.1663], ["Rh", "4j", 0.5, 0, 0.3319], ["Au", "2c", 0.5, 0.5, 0]]}}, "notes_on_the_results": {"notes": ["DFT reaches this structure both by itself and after a learned potential has taken the relaxation's first steps. No distortion of lower symmetry was looked for, except any that an order of spins or orbitals brings, so the crystal may be unstable against one.", "No lower state came from starting with parallel or opposed spins."]}, "run_times": {"relaxation_and_ground_state": ["The learned potential PET-MAD, first guess at the structure, which DFT may not use (12 atoms): 14 s on 4 vCPUs (AMD EPYC).", "r²SCAN single point, 19 runs (12 atoms): from 14 s (144 k-points, light settings) to 45 s (144 k-points, spin-polarised, light settings) on 4 vCPUs (Intel Xeon), summing to 9.9 min.", "r²SCAN single point, 2 runs: 8 s (12 atoms, 432 k-points) and 37 s (24 atoms, 72 k-points, spin-polarised, light settings) on 16 vCPUs.", "r²SCAN relaxation, 2 runs (12 atoms, 6 steps): 10 s (200 k-points) and 42 s (432 k-points) on 16 vCPUs.", "r²SCAN relaxation (12 atoms, 64 k-points, 7 steps): 32 s on 4 vCPUs (Intel Xeon).", "r²SCAN single point with band energies (12 atoms, 192 k-points, bands at 175 k-points): 27 s on 16 vCPUs (Intel Xeon).", "r²SCAN single point with density of states (12 atoms, 135 k-points, 1,080-point k-mesh for the density of states): 8 s on 16 vCPUs (AMD EPYC).", "r²SCAN+SOC single point with density of states (12 atoms, 135 k-points, 1,080-point k-mesh for the density of states): 1.7 min on 16 vCPUs (Intel Xeon).", "Together these used 1.7 vCPU-hours."]}}